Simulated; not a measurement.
{"formula": "Ba2MnInSe5", "space_group": "Cmc2_1", "property": "lattice thermal conductivity", "of": {"temperature_K": 600}, "method": {"name": "the phonons' Boltzmann equation by relaxation times, with three-phonon and isotope scattering but none by electrons or spins, and wave-like tunnelling between branches, on forces from r²SCAN+rVV10", "program": "The DFT code and phono3py 4.13, with our own scripts for the force constants", "known_error": "In our tests near 300 K, some in PBEsol, crystals that were too anharmonic for this method or had imaginary modes came out at 0.3 to 4 times the measured value."}, "notes": ["The crystal is taken as perfectly ordered, and any mixing of its elements on one kind of site, as in a solid solution, would usually lower the conductivity, and greatly if their masses differ widely.", "The forces are those of the ferromagnetic state that was calculated, at 0 K. Heat that the spins carry is left out, and so is their scattering of phonons. That scattering would lower the lattice's part, above all where the spins are disordered. In r²SCAN+rVV10 the crystal has no gap, or one of under 0.1 eV. Heat that electrons carry, which is most of a good metal's, is left out, and so is their scattering of phonons. In our test, InAs, InSb and black phosphorus, whose calculated gaps are under 0.1 eV, came within 13% of their measured conductivities. Cu, TiC and θ-TaN came within 15% of the lattice's part in published calculations that have that scattering, but W was 4 times as high. Al was about 2 to 3.5 times as high as published even without it. TiN, HfN, TaC and NbC, which were checked for their high values, were 4 to 9 times as high as published lattice parts.", "An element's sites are numbered in the order in which the structure lists them.", "The supercells' electrons are smeared by 0.2 eV, which weakens any anomaly that comes from the Fermi surface.", "Wavevectors q are in the reciprocal axes of the conventional cell.", "The remaining notes are on the crystal's structure and ground state.", "Without a U, r²SCAN+rVV10 can turn an insulating sulfide or selenide with moments into a metal, as r²SCAN did GaV₄S₈ in our tests, though most such metals had no gap in HSE06 either.", "r²SCAN+rVV10 can give a metal moments that are too large, or that the real one lacks, and can choose the wrong order."], "caution": "Some of these results are doubtful; see the notes after them.", "values": {"conductivity_W_per_m_K": null}, "structure": {"cell": {"a": 4.217, "b": 18.743, "c": 12.894}, "sites": [["Ba", "4a", 0, 0.1183, 0], ["Ba", "4a", 0, 0.1271, 0.3726], ["Mn", "4a", 0, 0.4402, 0.2517], ["In", "4a", 0, 0.2121, 0.6631], ["Se", "4a", 0, 0.0487, 0.6545], ["Se", "4a", 0, 0.2921, 0.0253], ["Se", "4a", 0, 0.3131, 0.3111], ["Se", "4a", 0, 0.3515, 0.6851], ["Se", "4a", 0, 0.5, 0.4162]], "relaxed_in": "r²SCAN+rVV10", "starting_structure": "a calculated one from the Alexandria database"}, "ground_state": {"method": "r²SCAN+rVV10", "program": "dft", "energy_above_hull_meV_per_atom": 80, "magnetic_order": "ferromagnetic"}, "notes_on_the_results": {"notes": ["The conductivity isn't settled, since the fitted force constants give imaginary phonons, among them one of 11i cm⁻¹ at q = (5/12, 11/12, 0) (in the Brillouin zone of Cmc2_1), with 69% of its kinetic energy on Se (43% on Se1 and 13% on Se4), 19% on In and 11% on Ba, so the crystal may be unstable at 0 K in this method, though the error from the fit or the k-points can be as large in a soft mode.", "With the imaginary modes simply left out, phono3py gives 0.22 W/(m K) at 600 K, as a mean over directions, with principal values from 0.19 to 0.24. That is by relaxation times and tunnelling, and without four-phonon scattering. It may be far off, and counts as no value. In our test in DFT, five real crystals with modes of up to 110i cm⁻¹ came out at 0.3 to 1.9 times their measured conductivities.", "Its harmonic spectrum, by frozen waves, leaves it unsettled whether any mode is imaginary. The lowest came out at 12i cm⁻¹ at q = (1/2, 1/2, 0)."]}, "run_times": {"this_property": ["Drawing of randomly displaced supercells: 2 s on 4 vCPUs (Intel Xeon).", "r²SCAN+rVV10 single point, 82 runs (spin-polarised): from 33 s (54 atoms, 12 k-points) to 8.0 min (90 atoms, 12 k-points) on 16 vCPUs, summing to 4.2 h.", "phono3py, harmonic phonons, after a fit of force constants to given forces (18 atoms, 390 q-points): 1.8 min on 16 vCPUs (AMD EPYC).", "phono3py, phonon Boltzmann transport by relaxation times with three-phonon scattering, after a fit of force constants to given forces (18 atoms, 390 q-points): 3.8 min on 16 vCPUs (AMD EPYC).", "Together these used 68 vCPU-hours."]}}